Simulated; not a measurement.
{"material": "La3Ir2", "space_group": "R-3 (148)", "method": "Plane-wave PAW DFT in our DFT code, on a perfect, fully ordered crystal, which may really be disordered, or stable only at another pressure or temperature. The main method, r²SCAN, relaxed it at 0 K within its space group, and searched its primitive cell for a lower electronic or magnetic state. Its Fermi surface is in r²SCAN, PBEsol, LAK (the meta-GGA of Lebeda, Aschebrock and Kümmel), HSE06 and r²SCAN with spin–orbit coupling, all from that structure and any moments, with no further search. Spin–orbit coupling is left out unless it's named. The interpolated bands were cut into sheets at a row of energies, for a thermal mean at 295 K, and Chambers's formula was summed over the electrons' semiclassical orbits on them, without magnetic breakdown. Except in any section on phonons, the scattering isn't calculated. Every state is assumed to have either the same mean free path λ or the same relaxation time, whose size then cancels from the weak-field Hall coefficient. In r²SCAN, PBEsol, LAK, HSE06 and r²SCAN with spin–orbit coupling the sheets are the program's coarser ones, since the run with the usual ones failed. The Hall tensors for assumed scattering in r²SCAN, PBEsol, LAK, HSE06 and r²SCAN with spin–orbit coupling, at 295 K, and any bands' parts of them, come instead from further runs, in which our own code summed the weak-field limit of Chambers's formula over the sheets' triangles, with no orbits. Those sheets were cut at the usual accuracy, though in PBEsol, LAK and HSE06 without the program's optional refinement.", "definitions": "The Hall tensor R is that of E = (R B) × J, and is negative for electrons. Its mean is a third of its trace. The Hall density is 1/|eR|, from that mean, and counts the carriers only for a single round pocket. ρλ is the resistivity times an equal path, and its mean is that of the mean conductivity. The Hall mobility is the size of the mean R over the mean resistivity, so in an anisotropic metal it mixes directions. It's left out where the anisotropy is extreme, or puts it above the mobility for every choice of axes. The ballistic conductance is per area of the named plane. x lies along a, y in the plane of a and b, and z at right angles to both.", "tests": "Our tests, as shares of a Hall tensor's largest component (or of 0.5e-10 m³/C, if that is more), for assumed scattering: in the main method, finer meshes and sheets moved about 4,000 metals' tensors at 0 K by a median 0.3%, about one in 100 by over 10%, and the worst by 56%. Our own sum over the triangles stands in for the orbits where the usual sheets failed, where ρλ differs over tenfold between directions, or where the tensors at 0 and 295 K lie very far apart. In PBEsol, VASP with BoltzTraP2 repeated 131 cells of up to 8 atoms within a median 2.5% for equal paths and 5% for equal times, though a tenth were over about 20% off, and the worst 73%. The finer settings moved the mean transverse magnetoresistance at 100 T nm by a median 0.3% of itself and up to 20%, where it's over 0.001%. HSE06's k-mesh is twice as coarse as the others', and neither it nor the phonons' meshes were tested.", "lab_check": "Our Hall coefficients missed their lab check, which was fixed beforehand for equal paths. In 15 nonmagnetic compounds at room temperature, two of them silicides and none an aluminide, the main method's differed from the measured ones by a median 59%, with one sign wrong, and 5 of 14 elements' signs were wrong too. For equal times the compounds' differed by 57%, with no sign wrong. With the phonons' own scattering they differed by 39%, with no sign wrong, in the 14 that gave a value. Most of the measurements are of films or were read off figures, and three doubtful ones were left out. Other studies of three of our worst misses, which we looked for only afterwards, differ from those used by up to tenfold and lie nearer to ours, so these figures may overstate our errors up to twofold.", "series": ["The Ir–La system: Hall coefficients", "Crystals in R-3 with 1+2+6 La and 6 X in the primitive cell: Hall coefficients"], "doubts": ["Some of these results are doubtful; see the notes after them."], "with_the_phonons'_scattering": "Its phonons weren't calculated, so its stability is unchecked too.", "Hall_coefficient_at_295_K_for_assumed_scattering_1e-10_m3_C": {"r²SCAN": {"equal_mean_free_paths": {"field along a": -2.23, "field along c": -10.3, "mean": -4.93}, "equal_relaxation_times": {"field along a": -0.139, "field along c": -12.0, "mean": -4.11}}, "PBEsol": {"equal_mean_free_paths": {"field along a": -3.16, "field along c": -11.5, "mean": -5.95}, "equal_relaxation_times": {"field along a": -0.017, "field along c": -12.2, "mean": -4.07}}, "LAK": {"equal_mean_free_paths": {"field along a": -2.33, "field along c": -8.53, "mean": -4.4}, "equal_relaxation_times": {"field along a": 0.191, "field along c": -10.5, "mean": -3.36}}, "HSE06": {"equal_mean_free_paths": {"field along a": -4.19, "field along c": -10.5, "mean": -6.3}, "equal_relaxation_times": {"field along a": -0.597, "field along c": -12.3, "mean": -4.51}}, "r²SCAN with spin–orbit coupling": {"equal_mean_free_paths": {"field along a": -0.419, "field along c": -6.11, "mean": -2.32}, "equal_relaxation_times": {"field along a": 3.14, "field along c": -12.5, "mean": -2.06}}}, "its_mean_for_equal_paths": {"sign": "All 5 methods with a value have it negative, though they share that assumption.", "range_across_methods_1e-10_m3_C": 3.98, "as_percent_of_their_mean_size": 83.0}, "from_that_mean": {"r²SCAN": {"sign": "as of electrons", "Hall_density_1e22_per_cm3": 1.27, "Hall_density_per_atom": 0.339, "Hall_mobility_for_each_nm_of_path_cm2_V_s": 1.69}, "PBEsol": {"sign": "as of electrons", "Hall_density_1e22_per_cm3": 1.05, "Hall_density_per_atom": 0.281, "Hall_mobility_for_each_nm_of_path_cm2_V_s": 2.01}, "LAK": {"sign": "as of electrons", "Hall_density_1e22_per_cm3": 1.42, "Hall_density_per_atom": 0.38, "Hall_mobility_for_each_nm_of_path_cm2_V_s": 1.49}, "HSE06": {"sign": "as of electrons", "Hall_density_1e22_per_cm3": 0.991, "Hall_density_per_atom": 0.265, "Hall_mobility_for_each_nm_of_path_cm2_V_s": 2.05}, "r²SCAN with spin–orbit coupling": {"sign": "as of electrons", "Hall_density_1e22_per_cm3": 2.69, "Hall_density_per_atom": 0.721, "Hall_mobility_for_each_nm_of_path_cm2_V_s": 0.627}}, "by_band_in_r²SCAN_for_equal_paths": {"about": "The bands near the Fermi level, upwards in energy, but for those with next to no part. Two that a screw axis sticks together on a face of the zone count as one.", "bands": [{"percent_of_the_conductivity": 0.1, "part_of_the_mean_Hall_coefficient_1e-10_m3_C": 0.086}, {"percent_of_the_conductivity": 0.2, "part_of_the_mean_Hall_coefficient_1e-10_m3_C": 0.219}, {"percent_of_the_conductivity": 4.9, "part_of_the_mean_Hall_coefficient_1e-10_m3_C": 2.88}, {"percent_of_the_conductivity": 81.2, "part_of_the_mean_Hall_coefficient_1e-10_m3_C": -0.054}, {"percent_of_the_conductivity": 13.3, "part_of_the_mean_Hall_coefficient_1e-10_m3_C": -7.86}, {"percent_of_the_conductivity": 0.3, "part_of_the_mean_Hall_coefficient_1e-10_m3_C": -0.21}]}, "magnetoresistance": {"about": "The rise of the resistivity in a field, in % and to no finer than 0.001, for equal paths. It depends only on the field times the path. A mean is over fields and currents along x, y and z. These values have no lab check.", "transverse_mean": {"r²SCAN": {"100 T nm": 5.9, "1000 T nm": 120.0}, "PBEsol": {"100 T nm": 5.9, "1000 T nm": 120.0}, "LAK": {"100 T nm": 6.0, "1000 T nm": 120.0}, "HSE06": {"100 T nm": 5.4, "1000 T nm": 110.0}, "r²SCAN with spin–orbit coupling": {"100 T nm": 4.7, "1000 T nm": 110.0}}, "longitudinal_mean": {"r²SCAN": {"100 T nm": 3.8, "1000 T nm": 65.0}, "PBEsol": {"100 T nm": 3.6, "1000 T nm": 62.0}, "LAK": {"100 T nm": 3.9, "1000 T nm": 67.0}, "HSE06": {"100 T nm": 3.4, "1000 T nm": 62.0}, "r²SCAN with spin–orbit coupling": {"100 T nm": 2.6, "1000 T nm": 52.0}}, "in_r²SCAN_at_100_T_nm": {"field along x": {"current along x": 3.6, "current along y": 6.0, "current along z": 5.2}, "field along y": {"current along x": 6.0, "current along y": 3.6, "current along z": 5.2}, "field along z": {"current along x": 6.6, "current along y": 6.6, "current along z": 4.1}}}, "Fermi_surface": {"r²SCAN": {"rho_lambda_1e-16_ohm_m2": {"along a": 27.5, "along c": 33.6, "mean": 29.3}, "mean_speed_1e5_m_s": 2.76, "ballistic_conductance_1e15_S_m2": {"(0001)": 0.237, "(10-10)": 0.268, "(11-20)": 0.266, "(10-11)": 0.264}}, "PBEsol": {"rho_lambda_1e-16_ohm_m2": {"along a": 28.6, "along c": 31.6, "mean": 29.6}, "mean_speed_1e5_m_s": 2.69, "ballistic_conductance_1e15_S_m2": {"(0001)": 0.246, "(10-10)": 0.261, "(11-20)": 0.259, "(10-11)": 0.26}}, "LAK": {"rho_lambda_1e-16_ohm_m2": {"along a": 27.8, "along c": 33.9, "mean": 29.5}, "mean_speed_1e5_m_s": 2.68, "ballistic_conductance_1e15_S_m2": {"(0001)": 0.235, "(10-10)": 0.266, "(11-20)": 0.263, "(10-11)": 0.261}}, "HSE06": {"rho_lambda_1e-16_ohm_m2": {"along a": 30.0, "along c": 32.3, "mean": 30.7}, "mean_speed_1e5_m_s": 3.29, "ballistic_conductance_1e15_S_m2": {"(0001)": 0.237, "(10-10)": 0.249, "(11-20)": 0.248, "(10-11)": 0.249}}, "r²SCAN with spin–orbit coupling": {"rho_lambda_1e-16_ohm_m2": {"along a": 35.0, "along c": 41.5, "mean": 36.9}, "mean_speed_1e5_m_s": 1.94, "ballistic_conductance_1e15_S_m2": {"(0001)": 0.188, "(10-10)": 0.211, "(11-20)": 0.209, "(10-11)": 0.209}}}, "at_0_K": {"Hall_coefficient_1e-10_m3_C": {"r²SCAN": {"equal_mean_free_paths": {"field along a": 3.14, "field along c": -7.27, "mean": -0.328}, "equal_relaxation_times": {"field along a": 3.28, "field along c": -10.6, "mean": -1.34}}}, "largest_change_of_a_component_with_finer_meshes_and_sheets_in_r²SCAN": {"equal_mean_free_paths": {"1e-10_m3_C": 0.009, "percent_of_the_largest_component": 0.1}, "equal_relaxation_times": {"1e-10_m3_C": 0.03, "percent_of_the_largest_component": 0.3}}}, "copper_calculated_likewise": {"Hall_coefficient_at_295_K_1e-10_m3_C": {"with_the_phonons'_scattering": {"r²SCAN": -0.399, "PBEsol": -0.389, "RPBE": -0.477}, "equal_mean_free_paths": {"r²SCAN": -0.357, "PBEsol": -0.358, "LAK": -0.35, "HSE06": -0.375}, "equal_relaxation_times": {"r²SCAN": -0.452, "PBEsol": -0.453, "LAK": -0.444, "HSE06": -0.472}}, "transverse_magnetoresistance_at_100_T_nm_percent": {"r²SCAN": 0.027, "PBEsol": 0.027, "LAK": 0.027, "HSE06": 0.028}}, "structure_in_r²SCAN": {"conventional_cell": {"lengths_A": [8.9168, 8.9168, 17.4998], "angles_deg": [90.0, 90.0, 120.0]}, "primitive_vectors_A": [[4.4584, 2.574, 5.8333], [-4.4584, 2.574, 5.8333], [0.0, -5.1481, 5.8333]], "fractional_sites": [["La", 0.0, 0.0, 0.0], ["La", 0.1966, 0.1966, 0.1966], ["La", 0.8034, 0.8034, 0.8034], ["La", 0.6053, 0.85, 0.3253], ["La", 0.3253, 0.6053, 0.85], ["La", 0.85, 0.3253, 0.6053], ["La", 0.3947, 0.15, 0.6747], ["La", 0.6747, 0.3947, 0.15], ["La", 0.15, 0.6747, 0.3947], ["Ir", 0.5882, 0.1738, 0.9532], ["Ir", 0.9532, 0.5882, 0.1738], ["Ir", 0.1738, 0.9532, 0.5882], ["Ir", 0.4118, 0.8262, 0.0468], ["Ir", 0.0468, 0.4118, 0.8262], ["Ir", 0.8262, 0.0468, 0.4118]]}, "notes_on_the_results": {"doubts": ["In r²SCAN the search found a spin-polarised state 0.8 meV an atom lower, with next to no net moment on any atom. It wasn't taken, so the values are those of the state without spin. r²SCAN tends to overstate metals' magnetism, so the real crystal may have no such state.", "In HSE06 the program warned of a possible lower state, with a gap or unpaired spins, though true metals can get that warning too. None was searched for."]}, "run_times": ["r²SCAN relaxation of the crystal, with a search for lower electronic states, in our DFT code (15 atoms): 2,080 s on 32 vCPUs (Intel Xeon).", "r²SCAN Fermi sheets at 295 K, with their orbits in a magnetic field, in our DFT code, in which at least one calculation stopped for want of memory: 346 s on 16 vCPUs (AMD EPYC).", "r²SCAN Fermi sheets at 295 K, with their orbits in a magnetic field, in our DFT code (15 atoms): 230 s on 16 vCPUs (AMD EPYC).", "r²SCAN Fermi sheets at 0 K, with their orbits in a magnetic field, in our DFT code, 2 runs (15 atoms): 183 to 201 s each on 16 vCPUs (AMD EPYC, AMD EPYC 9755).", "PBEsol Fermi sheets at 295 K, with their orbits in a magnetic field, in our DFT code, in which at least one calculation stopped for want of memory: 363 s on 16 vCPUs (AMD EPYC).", "PBEsol Fermi sheets at 295 K, with their orbits in a magnetic field, in our DFT code (15 atoms): 306 s on 16 vCPUs (Intel Xeon).", "LAK Fermi sheets at 295 K, with their orbits in a magnetic field, in our DFT code, in which at least one calculation stopped for want of memory: 448 s on 16 vCPUs (AMD EPYC).", "LAK Fermi sheets at 295 K, with their orbits in a magnetic field, in our DFT code (15 atoms): 457 s on 16 vCPUs (Intel Xeon).", "HSE06 Fermi sheets at 295 K, with their orbits in a magnetic field, in our DFT code, in which at least one calculation stopped for want of memory: 2,045 s on 16 vCPUs (Intel Xeon).", "HSE06 Fermi sheets at 295 K, with their orbits in a magnetic field, in our DFT code (15 atoms): 276 s on 16 vCPUs (Intel Xeon).", "r²SCAN with spin–orbit coupling Fermi sheets at 295 K, with their orbits in a magnetic field, in our DFT code, in which at least one calculation stopped for want of memory: 1,545 s on 16 vCPUs (Intel Xeon).", "r²SCAN with spin–orbit coupling Fermi sheets at 295 K, with their orbits in a magnetic field, in our DFT code (15 atoms): 271 s on 16 vCPUs (AMD EPYC).", "r²SCAN Fermi sheets at 295 K, for the sum over their triangles, in our DFT code, in which at least one calculation stopped for want of memory: 139 s on 16 vCPUs (AMD EPYC).", "r²SCAN Fermi sheets at 295 K, for the sum over their triangles, in our DFT code (15 atoms): 779 s on 32 vCPUs (AMD EPYC).", "PBEsol Fermi sheets at 295 K, for the sum over their triangles, in our DFT code, in which at least one calculation stopped for want of memory: 261 s on 16 vCPUs (Intel Xeon).", "PBEsol Fermi sheets at 295 K, for the sum over their triangles, in our DFT code (15 atoms): 97 s on 32 vCPUs (AMD EPYC).", "LAK Fermi sheets at 295 K, for the sum over their triangles, in our DFT code, in which at least one calculation stopped for want of memory: 382 s on 16 vCPUs (Intel Xeon).", "LAK Fermi sheets at 295 K, for the sum over their triangles, in our DFT code (15 atoms): 212 s on 32 vCPUs (Intel Xeon).", "HSE06 Fermi sheets at 295 K, for the sum over their triangles, in our DFT code (15 atoms): 432 s on 16 vCPUs (AMD EPYC).", "r²SCAN with spin–orbit coupling Fermi sheets at 295 K, for the sum over their triangles, in our DFT code, in which at least one calculation stopped for want of memory, 2 runs: 388 to 648 s each on 16 vCPUs (AMD EPYC, Intel Xeon).", "r²SCAN with spin–orbit coupling Fermi sheets at 295 K, for the sum over their triangles, in our DFT code, 2 runs (15 atoms): 556 to 1,367 s each on 32 vCPUs (AMD EPYC, Intel Xeon)."]}